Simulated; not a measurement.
{"formula": "MgF2", "space_group": "I4_1/amd", "property": "barrier to an ion's migration", "of": {"ion": "F", "charge": -1, "mechanism": "interstitial", "path": "the easiest"}, "method": {"name": "r²SCAN in a supercell, on paths from nudged elastic bands in the learned potential PET-MAD", "program": "The DFT code, with UPET 0.3.1 and ASE 3.30 for the paths", "known_error": "For insulators' own interstitials we have compared only four barriers with measurements, and plain r²SCAN was 0.2 to 0.4 eV too low for F in three fluorites, and 0.06 for Ag in AgBr."}, "notes": ["The barrier is the least energy, above the lowest form of one isolated interstitial, at which the hops that were found join into an endless path. The energy to make the interstitial, its binding to other defects, and zero-point motion are left out.", "The supercell has 54 atoms and repeats every 9.5 Å, with the crystal's lattice held. The interstitial is made by adding F⁻, against a uniform background charge, so no polaron goes with it.", "The search follows a limited number of forms and hops, and can miss a lower path.", "Fixed settings of the search for hops, unless a run says otherwise: BFGS relaxes the defect's forms to 0.015 eV/Å or for 150 steps, whichever comes first. Each hop is first relaxed halfway along, in up to 5 of the roomiest ways past the atoms in between. Only hops that may bear on a barrier, and a few more, get a band, by one of those ways. Another way gets one only if its middle lies below that band's top, so a lower way can be missed. A band starts with 5 to 9 images between its ends, and has springs of 1 eV/Å² and the improved tangent. FIRE moves it to 0.3 eV/Å or for 25 steps, and then, with its top image climbing and looser limits for the others, to 0.04 eV/Å or for 80 steps. A band that passes a resting place is split there. A top image that hasn't settled is then moved on its own, by BFGS. A hop is given up if its ends relax to other places, if over 0.12 eV/Å is left on its top image, or if an atom jumps over 2.2 Å between images. In a larger cell BFGS relaxes each form and saddle to 0.01 eV/Å or for 110 steps, with a saddle kept from moving along its unstable mode, or along its band if none is found. It counts as lost there if its fastest atom's distance to one of its 4 nearest neighbours changes by over 0.3 Å. Any band still running 120 minutes into the search is stopped, and so is any relaxation at 180 minutes.", "Fixed settings of the denser bands in PET-MAD: up to 12 hops that still have no saddle, and may decide the easiest path or the barrier that was asked for, get such bands from two starts, and keep the lower. Those have 7 to 35 images between their ends, whatever number the run has set, and springs of 5 eV/Å². FIRE moves them whole for up to 250 steps, and only then do their top images climb, by BFGS. They are given up 220 minutes into the search, and in this potential the search's other two limits on time are 180 minutes longer than usual.", "Fixed settings of DFT's correction of a hop: it takes up to 10 quasi-Newton steps, which start from the potential's force constants and move no atom over 0.2 Å. They end once the next is predicted to change the energy by under 0.02 eV, or 0.06 after the last that is allowed, and that change is added. A saddle whose first forces reach 0.15 eV/Å (rms) is also tested by a step off it, if any step is left.", "The remaining notes are on the crystal's structure and ground state.", "The gap of a halide in r²SCAN is typically 25 to 35% too narrow, by our tests."], "caution": "Some of these results are doubtful; see the notes after them.", "structure": {"origin_choice": 2, "cell": {"a": 3.879, "c": 9.546}, "sites": [["Mg", "4a", 0, 0.75, 0.125], ["F", "8e", 0, 0.25, 0.0861]], "relaxed_in": "r²SCAN", "starting_structure": "a calculated one from the Alexandria database"}, "values": {"barrier_eV": 0.1, "path_crosses_the_crystal": "in all three directions", "hops_calculated_in_DFT": [{"between": "form A and form B", "atoms_move_by_Å": [1.2, 1.12], "saddle_above_the_lowest_form_eV": 0.1}, {"between": "form A and form A", "atoms_move_in_step": false, "atoms_move_by_Å": [1.65, 1.12, 1.12], "saddle_above_the_lowest_form_eV": 0.11}, {"between": "form A and form B", "atoms_move_by_Å": [1.69, 1.12], "saddle_above_the_lowest_form_eV": 0.11}, {"between": "form A and form A", "atoms_move_by_Å": [1.5, 1.12, 1.12], "saddle_above_the_lowest_form_eV": 0.11}], "energy_above_the_lowest_form_eV": {"form A": 0.0, "form B": 0.1}, "neighbours_of_the_ion_that_moves_farthest": {"at_the_limiting_saddle": "2 Mg at 1.99 Å and 5 F at 2.34 to 2.68 Å", "nearest_other_atom_there": "F at 2.79 Å", "nearest_Mg_there_had_they_not_moved": "2.16 Å"}, "by_the_learned_potential_alone": {"barrier_without_size_correction_eV": 0.12, "energies_along_the_limiting_hop_without_size_correction_eV": [0.0, 0.06, 0.1, 0.11, 0.12, 0.12, 0.12], "limiting_hop_bows_by_Å": 0.0}}, "ground_state": {"method": "r²SCAN", "program": "dft", "energy_above_hull_meV_per_atom": 41, "magnetic_order": "none"}, "notes_on_the_results": {"notes": ["The potential's own figures, the hops' lengths and the neighbours at the saddle come from structures that the learned potential PET-MAD relaxed and DFT didn't. The potential was trained on r²SCAN, and has no notion of charge.", "As the potential relaxes it in this supercell, without DFT, the interstitial can rest in several forms. Form A is a pair of F atoms 2.23 Å apart, in place of one on a site of F. Form B, which is 0.12 eV higher, is at (0.12, 0.00, 0.50), with 2 Mg at 1.99 Å and 6 F at 2.35 to 2.74 Å.", "For the lowest interstitial, the limiting saddle, the other form and the other saddles, DFT's energy is that of a structure which the potential relaxed and DFT didn't, since DFT's forces on it were already small.", "The barrier isn't corrected for the strain between the defect and its periodic copies, which is often worth 0.1 eV. The potential's correction, from a cell of 324 atoms (16.5 Å), wasn't applied, since not every form and saddle could be followed into that cell.", "On the potential's interstitial and saddle, r²SCAN found forces of 0.06 eV/Å (rms), for which the change from relaxing, under 0.02 eV, was only estimated.", "Of 18 candidate hops, the potential has a finished band for 6. The search dropped 9 of the 18 beforehand, for lying over about 5 eV halfway or for sliding to another resting place. With no correction for the cell's size, it has the limiting hop's top at 0.12 eV. The lowest hop that this calculation left to the potential is one from form B to form B, of 2.07 Å along ⟨210⟩, with its top at 0.32 eV. Those with no finished band include one from form B to form B, of 0.90 Å, whose roughly relaxed middle lies at 0.23 eV.", "Joining hops into one network in all three directions takes 0.08 eV with a size correction, by a calculation that rests partly on structures which only the potential relaxed. The barrier in three directions comes out the lower only by the two calculations' errors.", "In the supercell the potential has 0.15 eV for the saddle that limits its own easiest path, and on the same structures, with no atom moved, a second potential, PET-OMat, has 0.12 eV.", "The remaining notes are on the crystal's structure and ground state.", "The crystal lies 41 meV per atom above another structure of this formula, one from the Materials Project in space group P4_2/mnm."]}, "run_times": {"this_property": ["The learned potential PET-MAD, relaxations and nudged elastic bands for an interstitial's hops, then single points of the smaller cell in PET-OMat (55 atoms, at least 6 paths, minima and saddles relaxed again with 325 atoms): 20 min on 16 vCPUs (AMD EPYC).", "The learned potential PET-MAD, finite-difference Hessian to precondition DFT's steps, 6 runs (55 atoms): 39 to 59 s each on 4 vCPUs, summing to 5.0 min.", "r²SCAN single point, 6 runs (55 atoms, 1 k-point, charged cell): 7 to 20 s each on 4 vCPUs, summing to 86 s.", "Together these used 5.7 vCPU-hours."]}}